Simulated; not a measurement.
{"formula": "Cu3POSe3", "space_group": "Cm", "property": "Seebeck coefficient against doping and temperature", "of": {"carriers": "holes"}, "method": {"name": "Boltzmann equation at a constant relaxation time, on HSE06's bands with spin–orbit coupling, as our own script fitted them to its levels and r²SCAN's", "program": "The DFT code and BoltzTraP2 26.3.1", "known_error": "In our tests on 16 doped crystals with gaps under 1 eV in r²SCAN, it missed 66 measured coefficients by 20 μV/K in the median, and nine in ten by under 70."}, "notes": ["Each mass is that of one parabolic band with as many holes and the same conductivity or Seebeck coefficient.", "The values without an axis are for grains of all orientations side by side. In so low a symmetry the axes are the conductivity's principal ones, which are found anew at each doping and temperature.", "While one sign of carrier conducts, the coefficient depends on how the relaxation time changes with energy, and not on its length. The second set of values has scattering in proportion to the density of states, which in doped crystals missed measurements by more, nearly always falling short, and sometimes had the wrong sign.", "Doping only moves the Fermi level in the static crystal's bands, which is crude at 10²¹ per cm³. Phonon drag and polarons are left out, and whether the crystal can be so doped or so heated isn't calculated.", "The remaining notes are on the crystal's structure and ground state.", "r²SCAN binds monovalent Cu in oxides too weakly against divalent Cu and the metal, by about 0.1 eV for each Cu atom in our test against measurement. So it makes Cu₂O unstable against CuO and Cu, though the real one is stable.", "r²SCAN puts Cu's and Ag's filled d levels too high, so such a compound's gap is typically 0.6 to 1.1 eV too narrow, and can close."], "values": {"net_doping_per_cm3": [1e+18, 1e+19, 1e+20, 1e+21], "seebeck_coefficient_microvolt_per_K": {"300 K": [437, 244, 90, 31], "600 K": [536, 340, 162, 61], "900 K": [600, 403, 218, 87]}, "seebeck_coefficient_with_scattering_by_density_of_states_microvolt_per_K": {"300 K": [387, 195, 50, 4], "600 K": [474, 278, 103, 11], "900 K": [526, 331, 146, 22]}, "seebeck_coefficient_by_axis_microvolt_per_K": {"best conducting": {"300 K": [439, 246, 93, 35], "600 K": [541, 345, 168, 69], "900 K": [608, 412, 227, 95]}, "second": {"300 K": [434, 242, 88, 23], "600 K": [531, 335, 156, 45], "900 K": [590, 393, 206, 67]}, "third": {"300 K": [435, 242, 85, 28], "600 K": [528, 331, 152, 57], "900 K": [587, 391, 206, 86]}}, "conductivity_over_relaxation_time_1e18_per_ohm_m_s": {"300 K": [0.047, 0.46, 4.2, 31], "600 K": [0.042, 0.42, 3.9, 30], "900 K": [0.038, 0.38, 3.6, 28]}, "conductivity_over_relaxation_time_by_axis_1e18_per_ohm_m_s": {"best conducting": {"300 K": [0.074, 0.73, 6.8, 57], "600 K": [0.069, 0.68, 6.5, 56], "900 K": [0.064, 0.64, 6.2, 54]}, "second": {"300 K": [0.045, 0.45, 4.0, 25], "600 K": [0.04, 0.4, 3.6, 23], "900 K": [0.035, 0.35, 3.3, 22]}, "third": {"300 K": [0.021, 0.2, 1.8, 10], "600 K": [0.018, 0.18, 1.6, 10], "900 K": [0.016, 0.16, 1.4, 9.9]}}, "undoped_seebeck_coefficient_microvolt_per_K": {"600 K": -419, "900 K": -260}, "undoped_seebeck_coefficient_with_scattering_by_density_of_states_microvolt_per_K": {"600 K": -826, "900 K": -481}, "undoped_seebeck_coefficient_by_axis_microvolt_per_K": {"best conducting": {"600 K": -445, "900 K": -299}, "second": {"600 K": -762, "900 K": -515}, "third": {"600 K": 86, "900 K": 176}}, "undoped_conductivity_over_relaxation_time_1e18_per_ohm_m_s": {"600 K": 1.4e-05, "900 K": 0.0016}, "undoped_conductivity_over_relaxation_time_by_axis_1e18_per_ohm_m_s": {"best conducting": {"600 K": 2.3e-05, "900 K": 0.0029}, "second": {"600 K": 1e-05, "900 K": 0.0011}, "third": {"600 K": 8.1e-06, "900 K": 0.00092}}, "undoped_carriers_of_each_sign_per_cm3": {"600 K": 100000000000000.0, "900 K": 1.5e+16}, "fermi_level_below_the_valence_band_top_eV": {"300 K": [-0.07, 0.0, 0.11, 0.4], "600 K": [-0.19, -0.07, 0.08, 0.39], "900 K": [-0.34, -0.16, 0.04, 0.37]}, "conductivity_mass_in_electron_masses": {"300 K": [0.6, 0.61, 0.67, 0.92], "600 K": [0.67, 0.67, 0.72, 0.94], "900 K": [0.73, 0.74, 0.77, 0.99]}, "seebeck_mass_in_electron_masses": {"300 K": [0.64, 0.65, 0.69, 1.0], "600 K": [0.69, 0.7, 0.74, 1.0], "900 K": [0.76, 0.77, 0.8, 1.0]}, "highest_power_factor_over_relaxation_time_1e10_W_per_m_K2_s": {"300 K": 3.6, "600 K": 11, "900 K": 22}, "doping_at_that_power_factor_per_cm3": {"300 K": 5e+19, "600 K": 7e+20, "900 K": 6e+20}, "seebeck_coefficient_at_that_power_factor_microvolt_per_K": {"300 K": 128, "600 K": 71, "900 K": 109}, "with_a_coefficient_of_at_least_100_microvolt_per_K": {"highest_power_factor_over_relaxation_time_1e10_W_per_m_K2_s": {"600 K": 11}, "doping_at_that_power_factor_per_cm3": {"600 K": 3e+20}, "seebeck_coefficient_at_that_power_factor_microvolt_per_K": {"600 K": 100}}, "gap_of_these_bands_eV": 1.28}, "structure": {"cell": {"a": 8.215, "b": 7.454, "c": 6.353, "beta": 129.07}, "sites": [["Cu", "2a", 0, 0, 0], ["Cu", "4b", 0.1694, 0.282, 0.5932], ["P", "2a", 0.6441, 0, 0.1264], ["O", "2a", 0.5835, 0, 0.31], ["Se", "2a", 0.9981, 0, 0.364], ["Se", "4b", 0.0346, 0.264, 0.8372]], "relaxed_in": "r²SCAN", "starting_structure": "a calculated one from the Open Quantum Materials Database"}, "ground_state": {"method": "r²SCAN", "program": "dft", "energy_above_hull_meV_per_atom": 122, "magnetic_order": "none"}, "notes_on_the_results": {"notes": ["The bands are r²SCAN's, corrected by a fit to HSE06's own levels at 40 k-points. Near the edges the fit misses a point that is left out of it by about 3 meV, on average.", "The bands have a gap of 1.28 eV, against a gap of 0.50 eV in r²SCAN with spin–orbit coupling.", "Within 0.3 eV of their top, the valence bands have maxima at the zone-boundary point k = (1, 0, −0.5) (one valley). Here k is in the reciprocal axes of the conventional cell. Valleys with a barrier of under 15 meV between them count as one. Where two bands cross, the interpolation can make the crossing look like a valley.", "The sums count the calculated bands' states within 1.2 eV of the band edges, with BoltzTraP2's limit on the Fermi function's argument (fd._FD_XMAX) set to 60. For the second set, our script finds the mean squared velocity at each energy in bins of 0.005 meV, on up to eight randomly shifted k-meshes.", "BoltzTraP2 interpolated the bands from 369 k-points that symmetry leaves distinct, and misses further points near the edges by about 1 meV. As a check, the sums were repeated with those further points in the interpolation, with other random shifts. That changes the given tables of Seebeck coefficients and conductivities by 1% or less, with a coefficient's size taken as at least 86 μV/K and at most 500.", "The undoped values hang on the gap, and the coefficient above all on the assumption that electrons and holes have the same relaxation time. At 600 and 900 K they hold only for a perfect crystal, since a real one's defects can outnumber so few carriers. At 300 K so few carriers cross the gap that they aren't given.", "The highest power factor is sought among the dopings of 10¹⁷ to 10²¹ per cm³ that give the coefficient the carriers' own sign, and leave the Fermi level within 0.5 eV of the gap. At 600 K its coefficient is under 100 μV/K in size, so the carriers' own conduction of heat would leave a poor thermoelectric."]}, "run_times": {"this_property": ["r²SCAN+SOC single point with band energies, 7 runs (8 atoms, 120 k-points): from 19 s (bands at 10 k-points) to 37 s (bands at 124 k-points) on 16 vCPUs (AMD EPYC), summing to 3.1 min.", "Gaussian-process model of a hybrid's correction to the bands, 3 runs: 1 to 2 s each on 4 vCPUs (AMD EPYC), summing to 4 s.", "HSE06+SOC single point with band energies, 2 runs (8 atoms, 3×3×3 k-mesh, light settings): 79 s (bands at 12 k-points) and 89 s (bands at 18 k-points) on 16 vCPUs (AMD EPYC).", "BoltzTraP2, band interpolation and Boltzmann transport, 2 runs (8 atoms, 8 bands): 44 s (405 irreducible k-points) and 54 s (369 irreducible k-points) on 4 vCPUs (AMD EPYC).", "BoltzTraP2, band interpolation and search for valleys (8 atoms, 8 bands, 369 irreducible k-points): 15 s on 4 vCPUs (AMD EPYC).", "Together these used 1.7 vCPU-hours."]}}